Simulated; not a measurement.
{"formula": "Ca2PtSnO6", "space_group": "P2_1/c", "property": "relaxed structure and formation energy", "method": {"name": "r²SCAN", "program": "dft", "known_error": "On oxides and halides in our tests, it missed measured formation enthalpies by 0.07 eV per atom and volumes by 1% on average. Its competing phases and elements may have used one too. Put on one zero, their energies agreed within 0.13 meV per atom in nine of ten, but about one magnetic run in fifty ended in another state."}, "notes": ["A learned potential took the relaxation's first steps, and DFT finished it. No distortion of lower symmetry was looked for, except any that an order of spins or orbitals brings, so the crystal may be unstable against one.", "The values with spin–orbit coupling rest on a further run, with no atom moved. All the others leave it out.", "The hull is built from a list of measured and predicted phases of these elements, in the same method. Most of those were relaxed by a learned potential and then loosely by DFT, which in a few left the potential's cell as it was.", "In our tests the cohesive energies of 22 transition metals missed by 0.4 eV per atom on average, and a compound carries its elements' errors in proportion.", "A label such as O1 counts that element's sites, in the structure's order.", "The formation energy is relative to fcc Ca, fcc Pt, grey Sn and O₂ molecules.", "Our list of phases has no other structure of this formula, so none was compared.", "In our tests on compounds of Rh, Ir, Pd, Pt or Au with oxygen or a halogen, the gap in r²SCAN was typically 30 to 50% narrower than HSE06's, which may itself be too wide."], "values": {"formation_energy_eV_per_atom": -2.11, "energy_above_hull_meV_per_atom": 37, "cohesive_energy_eV_per_atom": 5.13, "band_gap_eV": 1.62, "gap_is_direct": true, "least_direct_gap_eV": 1.62, "density_g_per_cm3": 6.79, "volume_Å3_per_atom": 11.98, "magnetic_order": "none", "formation_energy_with_spin_orbit_eV_per_atom": -2.119, "band_gap_with_spin_orbit_eV": 1.53, "least_direct_gap_with_spin_orbit_eV": 1.53, "dimensions_of_bonding": 3, "is_polar": false, "nearest_neighbours_Å": {"Pt–O": 2.03, "Sn–O": 2.06, "Ca–O": 2.3}, "neighbours": {"Ca": "8 O at 2.30 to 2.79 Å [1 more O at 3.26 Å]", "Pt": "6 O at 2.03 Å [PtO₆ octahedron]", "Sn": "6 O (4 at 2.06 and 2 at 2.07 Å) [SnO₆ octahedron]", "O1": "1 Pt at 2.03 Å, 1 Sn at 2.07 Å (Pt–O–Sn 147°) and 3 Ca (1 at 2.33, 1 at 2.57 and 1 at 2.73 Å)", "O2": "1 Pt at 2.03 Å, 1 Sn at 2.06 Å (Pt–O–Sn 147°) and 3 Ca (1 at 2.32, 1 at 2.56 and 1 at 2.79 Å)", "O3": "1 Pt at 2.03 Å, 1 Sn at 2.06 Å (Pt–O–Sn 145°) and 2 Ca at 2.30 and 2.37 Å"}, "shortest_distances_of_other_pairs_Å": {"Ca–Pt": 3.15, "Ca–Sn": 3.17, "Ca–Ca": 3.8, "Pt–Sn": 3.89}, "lowest_mixture_of_other_formulas": [{"formula": "CaPtO3", "space_group": "Cmcm", "share_of_atoms": 0.5, "formation_energy_eV_per_atom": -1.793, "structure_is_from": "the Materials Project"}, {"formula": "CaSnO3", "space_group": "Pnma", "share_of_atoms": 0.5, "formation_energy_eV_per_atom": -2.5, "structure_is_from": "the Materials Project"}], "energy_above_that_mixture_meV_per_atom": 37}, "structure": {"cell": {"a": 5.456, "b": 5.64, "c": 9.451, "beta": 124.56}, "sites": [["Ca", "4e", 0.2319, 0.0589, 0.7487], ["Pt", "2a", 0, 0, 0], ["Sn", "2d", 0.5, 0, 0.5], ["O", "4e", 0.1398, 0.2014, 0.4462], ["O", "4e", 0.245, 0.6999, 0.4441], ["O", "4e", 0.3537, 0.0382, 0.2471]], "relaxed_in": "r²SCAN", "before_relaxation": {"source": "a calculated one from the Alexandria database", "space_group": "P2_1/c", "cell": {"a": 5.528, "b": 5.713, "c": 9.571, "beta": 124.53}, "sites": [["Ca", "4e", 0.2314, 0.0593, 0.7486], ["Pt", "2a", 0, 0, 0], ["Sn", "2d", 0.5, 0, 0.5], ["O", "4e", 0.1364, 0.2011, 0.4438], ["O", "4e", 0.2426, 0.6994, 0.4416], ["O", "4e", 0.3568, 0.0417, 0.2466]]}}, "notes_on_the_results": {"notes": ["Through its 8 O, Ca shares faces with 1 Pt and 1 Sn, edges with 4 Ca, 2 Pt and 2 Sn, and corners with 6 Ca, 1 Pt and 1 Sn. Through its 6 O, Pt shares faces with 2 Ca, edges with 4 Ca, and corners with 2 Ca and 6 Sn. Through its 6 O, Sn shares faces with 2 Ca, edges with 4 Ca, and corners with 2 Ca and 6 Pt.", "No moments survive from a start with parallel spins.", "The band gap is direct, at the zone-boundary point k = (0.5, 0.5, −0.5). Here k is in the reciprocal axes of the conventional cell."]}, "run_times": {"relaxation_and_ground_state": ["The learned potential PET-MAD, first guess at the structure, which DFT may not use (20 atoms): 13 s on 4 vCPUs (Intel Xeon).", "r²SCAN single point, 2 runs (20 atoms): 12 s (24 k-points) and 25 s (36 k-points, spin-polarised) on 4 vCPUs.", "r²SCAN single point (20 atoms, 160 k-points): 15 s on 16 vCPUs (AMD EPYC).", "r²SCAN relaxation (20 atoms, 36 k-points, 5 steps): 9 s on 16 vCPUs (AMD EPYC).", "r²SCAN single point with band energies (20 atoms, 36 k-points, bands at 98 k-points): 17 s on 16 vCPUs (AMD EPYC).", "r²SCAN single point with band energies (20 atoms, 36 k-points, bands at 5 k-points): 11 s on 4 vCPUs (AMD EPYC).", "r²SCAN+SOC single point with band energies (20 atoms, 24 k-points, bands at 10 k-points): 14 s on 16 vCPUs (AMD EPYC).", "Together these used 19 vCPU-minutes."]}}